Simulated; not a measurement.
{"formula": "Sr3AsN", "space_group": "Imma", "property": "electric field gradients and quadrupole couplings", "method": {"name": "r²SCAN+rVV10", "program": "dft", "known_error": "In our tests on 74 crystals, 83 quadrupole couplings of various elements lay typically 10% from the measured ones, and within 25% four times in five, though small ones can be far off."}, "notes": ["The gradients are for atoms at rest. Vzz is the tensor's principal value of largest size. A coupling is the size of eQVzz/h, for the isotope's tabulated quadrupole moment Q (Stone, IAEA, INDC(NDS)-0833, 2021). A site's number counts its element's sites in the structure's order."], "caution": "The crystal's structure or ground state is in some doubt; see the notes after the results.", "structure": {"cell": {"a": 7.136, "b": 10.107, "c": 7.205}, "sites": [["Sr", "4e", 0, 0.25, 0.0685], ["Sr", "8g", 0.25, 0.5366, 0.25], ["As", "4e", 0, 0.25, 0.5055], ["N", "4a", 0, 0, 0]], "relaxed_in": "r²SCAN+rVV10", "starting_structure": "a calculated one from the Alexandria database"}, "values": {"sites": {"Sr1": {"Vzz_1e21_V_per_m2": -19.1, "asymmetry": 0.16, "isotope": "87Sr", "quadrupole_coupling_size_MHz": 141, "highest_NQR_line_MHz": 23.4}, "Sr2": {"Vzz_1e21_V_per_m2": -20.4, "asymmetry": 0.04, "isotope": "87Sr", "quadrupole_coupling_size_MHz": 150, "highest_NQR_line_MHz": 25.0}, "As": {"Vzz_1e21_V_per_m2": -1.6, "asymmetry": 0.48, "Vzz_axis": "along c (towards a neighbouring Sr)", "isotope": "75As", "quadrupole_coupling_size_MHz": 12.0, "highest_NQR_line_MHz": 6.23}, "N": {"Vzz_1e21_V_per_m2": -0.33, "asymmetry": 0.63, "isotope": "14N", "quadrupole_coupling_size_MHz": 0.164, "highest_NQR_line_MHz": 0.149}}}, "ground_state": {"method": "r²SCAN+rVV10", "program": "dft", "energy_above_hull_meV_per_atom": 9, "magnetic_order": "none"}, "notes_on_the_results": {"notes": ["By Löwdin's projections, As's p orbital along the axis of Vzz holds 1.34 electrons, and the two across it 1.33 each on average. These counts move charge from anions to cations, so they compare only between sites with like neighbours, and to about 0.03 electron. In our tests an imbalance of under 0.2 electron followed the gradient poorly.", "The remaining notes are on the crystal's structure and ground state.", "The crystal lies 9 meV per atom above another structure of this formula, one built by analogy with a form of Ca₃AsN, in space group Pnma.", "At its size, the gap in r²SCAN+rVV10 is typically 20 to 40% too narrow, by our tests, and can be under half the real one."]}, "run_times": {"this_property": ["r²SCAN+rVV10 single point with electric field gradients (10 atoms, 144 k-points): 19 s on 4 vCPUs (AMD EPYC).", "r²SCAN+rVV10 single point (10 atoms, 144 k-points): 26 s on 4 vCPUs (AMD EPYC).", "Together these used 3.0 vCPU-minutes."]}}